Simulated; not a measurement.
{"formula": "PtIn6Ge2O9", "space_group": "Fm-3m", "property": "point defect", "of": {"defect": "F on O's site", "site": ["O", "4b", 0.5, 0.5, 0.5]}, "method": {"name": "HSE06 supercell at one k-point, with the atoms held where r²SCAN left them after a search in PBEsol, and corrected for its size", "program": "VASP 6.6.1, with our DFT code for the band gap and the permittivities, and pydefect 0.10.1 for the correction"}, "notes": ["This method can miss carriers that trap themselves on low-spin Co in its oxides, so it may miss one on Pt here, and a shallow level may in truth be deep.", "Only the nearest neighbours are listed, so longer bonds may be left out.", "A shallow level's depth isn't the hybrid's own, since the model takes its mass and permittivity from the study in r²SCAN. In such a compound of Pt, HSE06's gap may be too wide as well as too narrow, and the levels' depths err with it.", "The remaining notes are on the crystal's structure and ground state.", "The gap of an oxide of Zn, Cd, In or tetravalent Sn in r²SCAN is often half the real one."], "values": {"host_band_gap_eV": 2.55, "stable_charges": [1, 0], "transition_levels": [{"charges": "+1/0", "above_valence_band_eV": 2.53, "below_conduction_band_eV": 0.01, "kind": "shallow donor"}]}, "structure": {"cell": {"a": 10.1}, "sites": [["Pt", "4a", 0, 0, 0], ["In", "24e", 0.2615, 0, 0], ["Ge", "8c", 0.25, 0.25, 0.25], ["O", "4b", 0.5, 0.5, 0.5], ["O", "32f", 0.3504, 0.3504, 0.3504]], "relaxed_in": "r²SCAN", "starting_structure": "a measured one from the Crystallography Open Database"}, "ground_state": {"method": "r²SCAN", "program": "our DFT code", "energy_above_hull_meV_per_atom": 0, "magnetic_order": "none"}, "notes_on_the_results": {"notes": ["Charges from +1 to −1 were calculated, in a supercell of 72 atoms whose images lie 10.1 Å apart. There, at one mean-value k-point, away from Γ, VASP relaxed eleven defect structures with PBEsol, and then, with r²SCAN, the best at each charge that the defect held. A relaxation stops, often at its first step in the second functional, once it is predicted to gain under 4 meV more in the first or 8 meV in the second, and that gain is counted. One that runs out of steps may have up to 50 meV left. The size correction (after Kumagai and Oba) uses a static permittivity of 18.4. Of two sites it is on the one that is lowest at a charge of +1, by 1.44 eV in PBEsol. Its other charges were started only there, and on another site its levels may differ.", "VASP then ran HSE06 on two of the defect's structures and on the perfect cell, with the atoms held. Those are the states that were stable in r²SCAN or might become so, and the hybrid hasn't tested any other charge. The valence-band top is the perfect cell's highest level, moved by r²SCAN's step from its k-point to the true top, and the gap of 2.5 eV is HSE06's by our DFT code. These values leave out spin–orbit coupling, which narrows the ground state's gap by 0.09 eV.", "As the Fermi level rises through the gap, the defect's charge goes from +1 to 0. (+1/0) is shallow: no deeper state of its electron was found, and a hydrogen-like model with a calculated band mass of 0.35 free-electron masses binds it by roughly 0.014 eV. No negative state was found to be stable in the gap.", "Counting from the valence-band top, the study from r²SCAN's energies, in the same gap, has (+1/0) shallow, about 0.014 eV from the conduction-band bottom by a hydrogen-like model.", "At a charge of +1, it has 6 In at 2.48 Å and 8 O at 2.54 Å, where O had 6 In at 2.41 Å and 8 O at 2.62 Å."], "on_the_method": {"known_error": "Twenty donors' levels were 0.13 eV from measured ones on average, but the eight deeper than 0.1 eV were 0.3 off and the worst 1.2."}}, "run_times": {"this_property": ["Our DFT code, r²SCAN single point (18 atoms, 4×4×4 k-mesh): 7 s on 4 vCPUs (AMD EPYC 9R45).", "Our DFT code, HSE06 single point with band energies (18 atoms, 4×4×4 k-mesh, bands at 1 k-point): 59 s on 16 vCPUs (AMD EPYC).", "Our DFT code, r²SCAN single point with band energies (18 atoms, 4×4×4 k-mesh, bands at 4 k-points): 13 s on 4 vCPUs (Intel Xeon Platinum 8259CL).", "Our DFT code, r²SCAN DFPT Γ-point phonons, permittivity and Born charges with their ground state (18 atoms, 4×4×4 k-mesh, further k-points of its own for the field's response): 40 s on 16 vCPUs (AMD EPYC).", "pydefect, finite-size charge corrections, 12 runs: 2 to 3 s each on 4 vCPUs (AMD EPYC), summing to 29 s.", "Its runs, timed or not, include those on the perfect crystal, and the semilocal search for the defect's structures."]}}